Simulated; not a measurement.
{"formula": "C12H12Br2N8", "space_group": "C2/c", "property": "spin–orbit splittings at the band edges", "method": {"name": "r²SCAN with spin–orbit coupling", "program": "dft", "known_error": "In our tests on 11 semiconductors with no atom heavier than tellurium, r²SCAN's split-off energies were typically 5% under the measured ones (in Carrier and Wei, arXiv:cond-mat/0403409), while its gaps are usually too narrow, and its spin splittings have had only one test against measurement (Sakano et al., arXiv:1205.3005)."}, "notes": ["The bands, and so the gap, were made self-consistent with spin–orbit coupling, with no atom moved.", "The crystal has an inversion, which with time reversal keeps every level twofold, so no band's spins are split.", "Coordinates of k are in the reciprocal axes of the conventional cell.", "The remaining notes are on the crystal's structure and ground state.", "In a crystal of molecules, the gap in r²SCAN+rVV10 was typically 35 to 45% narrower than by G₀W₀ in our tests."], "values": {"r²SCAN_gap_without_the_coupling_eV": 3.46, "r²SCAN_gap_with_the_coupling_eV": 3.46, "valence_top_at": "zone-boundary point k = (1, 0, 0)", "conduction_bottom_at": "zone-boundary point k = (1, 0, 0)", "valence_spin_splitting_meV": 0, "valence_spin_splitting_coefficient_α_eV_Å": 0, "conduction_spin_splitting_meV": 0, "conduction_spin_splitting_coefficient_α_eV_Å": 0}, "structure": {"cell": {"a": 15.506, "b": 11.132, "c": 8.775, "beta": 100.82}, "sites": [["C", "4e", 0, 0.0809, 0.25], ["C", "4e", 0, 0.8303, 0.25], ["C", "8f", 0.0598, 0.0189, 0.3592], ["C", "8f", 0.0594, 0.1067, 0.8608], ["C", "8f", 0.1199, 0.1689, 0.9821], ["C", "8f", 0.1298, 0.4578, 0.2813], ["C", "8f", 0.2056, 0.4089, 0.2152], ["H", "4e", 0, 0.1781, 0.25], ["H", "4e", 0, 0.7328, 0.25], ["H", "8f", 0.0697, 0.4606, 0.1945], ["H", "8f", 0.1062, 0.0672, 0.4452], ["H", "8f", 0.1453, 0.4543, 0.8327], ["H", "8f", 0.223, 0.4741, 0.1328], ["H", "8f", 0.2369, 0.1087, 0.6957], ["N", "8f", 0.1163, 0.2854, 0.0157], ["N", "8f", 0.1827, 0.2965, 0.1338], ["N", "8f", 0.1868, 0.1132, 0.0778], ["N", "8f", 0.2257, 0.1953, 0.1734], ["Br", "8f", 0.1042, 0.3539, 0.4484]], "relaxed_in": "r²SCAN+rVV10", "starting_structure": "a measured one from the Crystallography Open Database"}, "ground_state": {"method": "r²SCAN+rVV10", "program": "dft", "energy_above_hull_meV_per_atom": 337, "magnetic_order": "none"}, "notes_on_the_results": {"notes": ["Without the coupling, neither edge is a threefold level that lies clear of the other bands, so no split-off energy is given.", "The remaining notes are on the crystal's structure and ground state.", "Its volume ends 6% smaller than in the measured structure from which it began. The calculation leaves out thermal and zero-point expansion."]}, "run_times": {"this_property": ["r²SCAN single point, 2 runs (68 atoms): 14 s (12 k-points) and 25 s (60 k-points) on 16 vCPUs (Intel Xeon).", "r²SCAN single point with band energies, 2 runs (68 atoms, 12 k-points): 10 s (bands at 27 k-points) and 14 s (bands at 44 k-points) on 16 vCPUs (AMD EPYC).", "r²SCAN+SOC single point with band energies (68 atoms, 12 k-points, with a search for the band edges over many further k-points): 16 s on 16 vCPUs (AMD EPYC).", "Together these used 21 vCPU-minutes."]}}